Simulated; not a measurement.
{"formula": "MgMnRhCu", "space_group": "I-4m2", "property": "electric field gradients and quadrupole couplings", "method": {"name": "r²SCAN", "program": "dft", "known_error": "In our tests on 74 crystals, none a known magnet or with a U, 83 quadrupole couplings lay typically 10% from the measured ones, but small ones can be far off, and in four salts with nearly degenerate d orbitals Fe's Mössbauer splittings were mostly 1.6 to 3 times too large."}, "notes": ["The gradients are for atoms at rest. Vzz is the tensor's principal value of largest size. A coupling is the size of eQVzz/h, for the isotope's tabulated quadrupole moment Q (Stone, IAEA, INDC(NDS)-0833, 2021).", "The gradients are those of the magnetic state, whose order, uneven filling of the orbitals or slight distortion can give a site a gradient or an asymmetry that the structure's symmetry forbids. Where it makes a site's atoms differ, the largest is given. An NQR line leaves out the hyperfine field of that order, which would split it.", "The remaining notes are on the crystal's structure and ground state.", "r²SCAN can give a metal moments that are too large, or that the real one lacks, and can choose the wrong order."], "caution": "Some of these results are doubtful; see the notes after them.", "structure": {"cell": {"a": 4.079, "c": 6.776}, "sites": [["Mg", "2a", 0, 0, 0], ["Mn", "2b", 0, 0, 0.5], ["Rh", "2c", 0, 0.5, 0.25], ["Cu", "2d", 0, 0.5, 0.75]], "relaxed_in": "r²SCAN", "starting_structure": "a calculated one from the Alexandria database"}, "values": {"sites": {"Mg": {"Vzz_1e21_V_per_m2": -0.21, "asymmetry": 0.0, "isotope": "25Mg", "quadrupole_coupling_size_MHz": 1.01, "highest_NQR_line_MHz": 0.303}, "Mn": {"Vzz_1e21_V_per_m2": -1.34, "asymmetry": 0.0, "isotope": "55Mn", "quadrupole_coupling_size_MHz": 10.7, "highest_NQR_line_MHz": 3.22}, "Rh": {"Vzz_1e21_V_per_m2": 2.89, "asymmetry": 0.0}, "Cu": {"Vzz_1e21_V_per_m2": 2.55, "asymmetry": 0.0, "Vzz_axis": "along c", "isotope": "63Cu", "quadrupole_coupling_size_MHz": 13.6, "highest_NQR_line_MHz": 6.78}}}, "ground_state": {"method": "r²SCAN", "program": "dft", "energy_above_hull_meV_per_atom": 39, "magnetic_order": "antiferromagnetic"}, "notes_on_the_results": {"notes": ["By Löwdin's projections, Cu's d orbitals hold 9.79 electrons, and dxy + dx²−y² − (dxz + dyz)/2 − dz² is −0.02, with z along the axis of Vzz. These counts move charge from anions to cations, so they compare only between sites with like neighbours, and to about 0.03 electron. A positive imbalance makes Vzz more positive, but uneven p orbitals, which aren't counted, often outweigh it.", "At Mg, Mn and Rh, a coarser mesh of k-points may change the gradient by up to a quarter, or by 0.04 × 10²¹ V/m² where it is small.", "The remaining notes are on the crystal's structure and ground state.", "The crystal's relaxation began in space group F-43m with 4 atoms in the primitive cell, and didn't keep that symmetry.", "Against the structure on which the magnetic orders were first compared, the lowest one's relaxation strains the crystal by up to 10.5%."]}, "run_times": {"this_property": ["r²SCAN single point with electric field gradients, 2 runs (8 atoms, spin-polarised): 21 s (1,690 k-points) and 37 s (3,468 k-points) on 16 vCPUs (AMD EPYC).", "r²SCAN single point (8 atoms, 720 k-points, spin-polarised): 92 s on 4 vCPUs (Intel Xeon).", "Together these used 22 vCPU-minutes."]}}